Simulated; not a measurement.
{"formula": "CoZn3", "space_group": "I4/mmm", "property": "electric field gradients and quadrupole couplings", "method": {"name": "r²SCAN", "program": "dft", "known_error": "In our tests on 74 crystals, none a known magnet or with a U, 83 quadrupole couplings lay typically 10% from the measured ones, but small ones can be far off, and in four salts with nearly degenerate d orbitals Fe's Mössbauer splittings were mostly 1.6 to 3 times too large."}, "notes": ["The gradients are for atoms at rest. Vzz is the tensor's principal value of largest size. A coupling is the size of eQVzz/h, for the isotope's tabulated quadrupole moment Q (Stone, IAEA, INDC(NDS)-0833, 2021). A site's number counts its element's sites in the structure's order.", "The gradients are those of the magnetic state, whose order, uneven filling of the orbitals or slight distortion can give a site a gradient or an asymmetry that the structure's symmetry forbids. Where it makes a site's atoms differ, the largest is given. An NQR line leaves out the hyperfine field of that order, which would split it.", "The remaining notes are on the crystal's structure and ground state.", "r²SCAN puts the magnetic metals Cr, Fe and Co too low in energy beside many of their compounds, so one that has been made can seem unstable, most of all where that element is among its competing phases.", "r²SCAN can give a metal moments that are too large, or that the real one lacks, and can choose the wrong order."], "caution": "Some of these results are doubtful; see the notes after them.", "structure": {"cell": {"a": 3.742, "c": 14.452}, "sites": [["Co", "4e", 0, 0, 0.1188], ["Zn", "4c", 0, 0.5, 0], ["Zn", "4d", 0, 0.5, 0.25], ["Zn", "4e", 0, 0, 0.3721]], "relaxed_in": "r²SCAN", "starting_structure": "a calculated one from the Alexandria database"}, "values": {"sites": {"Co": {"Vzz_1e21_V_per_m2": 1.81, "asymmetry": 0.07, "Vzz_axis": "along c", "isotope": "59Co", "quadrupole_coupling_size_MHz": 18.4, "highest_NQR_line_MHz": 3.94}, "Zn1": {"Vzz_1e21_V_per_m2": 4.86, "asymmetry": 0.53, "isotope": "67Zn", "quadrupole_coupling_size_MHz": 14.3, "highest_NQR_line_MHz": 4.1}, "Zn2": {"Vzz_1e21_V_per_m2": -1.27, "asymmetry": 0.26, "isotope": "67Zn", "quadrupole_coupling_size_MHz": 3.75, "highest_NQR_line_MHz": 1.11}, "Zn3": {"Vzz_1e21_V_per_m2": 4.43, "asymmetry": 0.11, "isotope": "67Zn", "quadrupole_coupling_size_MHz": 13.1, "highest_NQR_line_MHz": 3.91}}}, "ground_state": {"method": "r²SCAN", "program": "dft", "energy_above_hull_meV_per_atom": 39, "magnetic_order": "antiferromagnetic", "kind_of_order_is_decided_in_this_method": false}, "notes_on_the_results": {"notes": ["By Löwdin's projections, Co's d orbitals hold 8.14 electrons, and dxy + dx²−y² − (dxz + dyz)/2 − dz² is +0.09, with z along the axis of Vzz. These counts move charge from anions to cations, so they compare only between sites with like neighbours, and to about 0.03 electron. A positive imbalance makes Vzz more positive, but uneven p orbitals, which aren't counted, often outweigh it.", "At Zn1, Zn2 and Zn3, a coarser mesh of k-points may change the gradient by up to a quarter, or by 0.04 × 10²¹ V/m² where it is small.", "The remaining notes are on the crystal's structure and ground state.", "Another structure of this formula, one from the Materials Project in space group I4/mmm too but with its atoms arranged differently, lies 5 meV per atom below the crystal.", "The magnetic order is undecided, since the lowest states are too close to rank with confidence."]}, "run_times": {"this_property": ["r²SCAN single point with electric field gradients, 2 runs (16 atoms, spin-polarised): 67 s (480 k-points) and 1.8 min (864 k-points) on 16 vCPUs.", "r²SCAN single point (16 atoms, 512 k-points, spin-polarised): 82 s on 16 vCPUs (AMD EPYC).", "Together these used 69 vCPU-minutes."]}}